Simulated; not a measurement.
{"formula": "Ga4V2O9", "space_group": "P-3c1", "property": "dielectric response", "method": {"name": "r²SCAN+U (U = 1 eV on V) finite displacements for the vibrations and the Born charges, by forces and Berry phases, and HSE06 perturbation theory for the electronic permittivity, at 0 K, in its magnetic order and averaged over that order's domains", "program": "dft", "known_error": "In our tests of this method on magnetic insulators in which HSE06 gave a value, most of them with a U, the electronic permittivity was typically 5% from the measured one (12 crystals, whose mean errors reached 10%), and the static one typically 7% (15, many measured at room temperature, whose mean errors reached 21%)."}, "notes": ["Perturbation theory here doesn't take r²SCAN with spin, so the electronic permittivity is HSE06's, on the same structure.", "The indices and the reflectance, at normal incidence, hold well below the gap and above the vibrations, and the polarisability is by Clausius and Mossotti's relation. A single permittivity is a mean over directions, and the single index and the reflectance follow from the mean electronic permittivity. The principal indices are listed lowest first, and the birefringence is their spread.", "Tensors have x along a and y in the plane of a and b, and a Born tensor is that of the atom at its site's listed position, with a row for each direction of the field. An element's sites are numbered in the structure's order.", "The listed frequencies are harmonic, at Γ and transverse, with each degenerate set given once. Stability away from Γ wasn't calculated.", "The remaining notes are on the crystal's structure and ground state.", "In our tests on oxides, the gap in r²SCAN with a U missed measured ones by 0.5 eV on average, and was about as often too wide as too narrow.", "r²SCAN+U can choose the wrong magnetic order, or give one to a crystal that really has none."], "caution": "Some of these results are doubtful; see the notes after them.", "structure": {"cell": {"a": 5.019, "c": 13.554}, "sites": [["Ga", "4d", "1/3", "2/3", 0.0218], ["Ga", "4d", "1/3", "2/3", 0.3132], ["V", "4c", 0, 0, 0.146], ["O", "6f", 0.3072, 0, 0.25], ["O", "12g", 0.0292, 0.3674, 0.9174]], "relaxed_in": "r²SCAN+U (U = 1 eV on V)", "starting_structure": "a calculated one from the Alexandria database"}, "values": {"static_permittivity": 22.7, "electronic_permittivity": 4.3, "ionic_permittivity": 18.4, "refractive_index": 2.07, "principal_refractive_indices": [2.027, 2.098, 2.098], "birefringence": 0.071, "reflectance_below_the_gap": 0.122, "electronic_polarisability_Å3_per_formula_unit": 18.5, "static_permittivity_tensor": [[25.4, 0, 0], [0, 25.4, 0], [0, 0, 17.2]], "electronic_permittivity_tensor": [[4.4, 0, 0], [0, 4.4, 0], [0, 0, 4.11]], "born_charges_e": [{"site": "Ga1", "mean": 3.54, "tensor": [[3.52, -0.01, 0], [0.01, 3.52, 0], [0, 0, 3.57]]}, {"site": "Ga2", "mean": 3.33, "tensor": [[3.44, 0.2, 0], [-0.2, 3.44, 0], [0, 0, 3.12]]}, {"site": "V", "mean": 3.74, "tensor": [[3.92, 0.2, 0], [-0.2, 3.92, 0], [0, 0, 3.38]]}, {"site": "O1", "mean": -2.16, "tensor": [[-2.19, 0, 0], [0, -2.07, 0.53], [0, 0.5, -2.22]]}, {"site": "O2", "mean": -2.45, "tensor": [[-2.16, 0.28, 0.47], [0.18, -2.97, -0.62], [0.55, -0.43, -2.24]]}], "infrared_active_frequencies_cm-1": [78, 152, 182, 207, 235, 276, 288, 294, 303, 335, 356, 387, 411, 462, 472, 525, 526, 553, 603, 609, 684], "permittivity_that_each_adds": [2.89, 1.27, 0.39, 4.3, 0.16, 1.65, 0.05, 3.38, 0.0, 0.15, 0.0, 0.12, 1.89, 0.01, 1.47, 0.53, 0.0, 0.05, 0.0, 0.02, 0.0], "other_optical_frequencies_cm-1": [86, 159, 160, 162, 166, 195, 204, 208, 232, 237, 248, 286, 298, 312, 315, 357, 365, 367, 393, 398, 415, 427, 435, 461, 471, 546, 558, 576, 577, 601, 618, 626, 647, 683, 696, 705, 706], "highest_polar_longitudinal_frequency_cm-1": 727}, "ground_state": {"method": "r²SCAN+U", "program": "dft", "energy_above_hull_meV_per_atom": 41, "magnetic_order": "antiferromagnetic"}, "notes_on_the_results": {"notes": ["Of the 18.4 that the ions add to the mean permittivity, 4.30 comes from the vibration at 207 cm⁻¹ (kinetic energy 53% O and 46% Ga), 3.38 from that at 294 cm⁻¹ (69% O, 18% Ga and 13% V) and 2.89 from that at 78 cm⁻¹ (49% Ga, 35% O and 16% V). The polar vibrations' mean frequency, weighted by what each adds and taken over inverse squares, is 158 cm⁻¹.", "The lowest optical vibration's kinetic energy is 49% Ga, 35% O and 16% V, and the highest one's 87% O.", "Where the gap without exact exchange is narrow or closed, as it is here, HSE06's electronic permittivity can be far off.", "The structure's symmetry forbids piezoelectricity.", "For comparison, the crystal was relaxed again and calculated wholly in PBEsol, with a U of 2.4 eV on V. Its volume there is 0.2% larger. Its gap on the k-mesh is then 1.12 eV. That gives a mean electronic permittivity of 5.16 and a static one of 17.2, with the lowest vibration at 89 cm⁻¹. That relaxation, and any run in PBEsol with phonons or Berry phases, count in this record's times, but not in its values."]}, "run_times": {"this_property": ["r²SCAN+U finite-difference Γ-point phonons with their ground state (60 atoms, 36 k-points, spin-polarised): 3.1 h on 16 vCPUs (Intel Xeon).", "r²SCAN+U single point with Berry-phase polarisation, 46 runs (60 atoms, 120 k-points, spin-polarised): 2.9 to 17 min each on 16 vCPUs (Intel Xeon), summing to 7.3 h.", "HSE06 single point (60 atoms, 16 k-points, spin-polarised): 4.2 h on 16 vCPUs (Intel Xeon).", "HSE06 DFPT permittivity and Born charges with their ground state (60 atoms, 16 k-points, further k-points of its own for the field's response, spin-polarised): 34 min on 32 vCPUs (Intel Xeon).", "PBEsol+U single point, 3 runs (60 atoms, spin-polarised): from 21 s (16 k-points) to 75 s (60 k-points) on 16 vCPUs (AMD EPYC), summing to 2.0 min.", "PBEsol+U search for the lowest filling of the orbitals (60 atoms, 6 k-points, spin-polarised, light settings): 1.8 min on 16 vCPUs (AMD EPYC).", "PBEsol+U relaxation (60 atoms, 36 k-points, spin-polarised, 12 steps): 2.5 min on 16 vCPUs (AMD EPYC).", "PBEsol+U single point with band energies, 2 runs (60 atoms, 60 k-points, spin-polarised): 52 s (bands at 10 k-points) and 2.1 min (bands at 56 k-points) on 16 vCPUs (AMD EPYC).", "PBEsol+U DFPT Γ-point phonons, permittivity and Born charges with their ground state (60 atoms, 36 k-points, further k-points of its own for the field's response, spin-polarised): 2.1 h on 16 vCPUs (Intel Xeon).", "Together these used 288 vCPU-hours."]}}